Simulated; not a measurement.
{"formula": "TiNi15Zn4", "space_group": "P4/mmm", "property": "magnetocrystalline anisotropy and orbital moments", "method": {"name": "r²SCAN with spin–orbit coupling, in the projected form, by second variation, summed by tetrahedra, without the spins' canting", "program": "dft", "known_error": "On 20 ferromagnetic metals in our tests, given their measured structures and orders, it had the measured easy direction for 16 and the anisotropy constant within a factor of two for 10, but another order can reverse its sign. r²SCAN has no unique form for spins that can tilt. On 60 random magnets with small cells, in the DFT code but with smearing, older PAW data and coarser k-meshes, the spin–orbit part in its multicollinear form, which we trust less, differed from the projected form's by a median of 21%, and had the other sign for 6."}, "notes": ["These values belong to the calculated collinear order, which may well not be the real one, and another order would have others.", "The anisotropy is for 0 K, and includes the dipolar energy. We haven't tested the orbital moments against measurements.", "An element's sites are numbered as they come in the structure.", "The remaining notes are on the crystal's structure and ground state.", "r²SCAN can give a metal moments that are too large, or that the real one lacks, and can choose the wrong order."], "caution": "The crystal's structure or ground state is in some doubt; see the notes after the results.", "values": {"anisotropy_constant_MJ_per_m3": -0.053, "anisotropy_energy_meV_per_magnetic_atom": -0.0052, "easy_plane_at_right_angles_to": "c", "direction_is_clear_of_the_k_point_error": true, "field_that_turns_it_out_of_the_plane_T": 0.43, "spin_magnetisation_T": 0.31, "orbital_moments_μB": {"spins along c": {"Ti": -0.003, "Ni1": 0.009, "Ni2": 0.031, "Ni3": 0.042, "Ni4": 0.043, "Ni5": 0.021, "Ni6": 0.033}, "spins along a": {"Ti": -0.002, "Ni1": 0.01, "Ni2": 0.038, "Ni3": 0.039, "Ni4": 0.03, "Ni5": 0.019, "Ni6": 0.037}}}, "structure": {"cell": {"a": 3.545, "c": 17.652}, "sites": [["Ti", "1a", 0, 0, 0], ["Ni", "1c", 0.5, 0.5, 0], ["Ni", "2e", 0, 0.5, 0.5], ["Ni", "2h", 0.5, 0.5, 0.201], ["Ni", "2h", 0.5, 0.5, 0.4006], ["Ni", "4i", 0, 0.5, 0.1014], ["Ni", "4i", 0, 0.5, 0.3008], ["Zn", "2g", 0, 0, 0.2019], ["Zn", "2g", 0, 0, 0.4004]], "relaxed_in": "r²SCAN", "starting_structure": "a calculated one from the Alexandria database"}, "ground_state": {"method": "r²SCAN", "program": "dft", "energy_above_hull_meV_per_atom": 13, "magnetic_order": "ferromagnetic", "kind_of_order_is_decided_in_this_method": false}, "notes_on_the_results": {"notes": ["Spin–orbit coupling is added to the collinear state by second variation. In r²SCAN the spin moments within atomic spheres are Ti −0.16, Ni1 0.19, Ni2 0.53, Ni3 0.55, Ni4 0.52, Ni5 0.34, Ni6 0.54 μB.", "The spins lie in the plane at right angles to c. Along c they cost 0.0052 meV per magnetic atom more, so K = −0.053 MJ/m³, to within about 0.021 from the k-points and how they are summed.", "In meV per magnetic atom, the energy along a less that along c is made of −0.0008 from spin–orbit coupling in second variation with smearing, −0.0041 from removing the smearing and −0.0004 from the dipolar fields between the atoms (without a sample's shape). Half the change in each element's spin–orbit energy is Ti +0.0001, Ni −0.0009, Zn −0.0001. That splits what two elements cause together equally between them, and would add up to the first part if second order were exact. The shares leave out what removing the smearing adds, so they are at best a rough guide to which element causes the anisotropy.", "Orbital moments are means over a site's atoms, projected on orthogonalised (Löwdin) atomic orbitals, in second variation, and positive where parallel to the atom's spin.", "As a magnet it has no easy axis, and so no magnetic hardness.", "The dipolar part is summed over the spin density of the run without spin–orbit coupling. It leaves out each atom's field on itself, taking an atom to be all the points that lie nearest to it.", "In its projected form, r²SCAN sees the spin density only along the direction that is being tested, so a tilt of the spins away from that direction has no exchange field. Symmetry lets the spins cant when they lie along some of these directions. The projected form leaves out the energy of that canting, which can exceed the whole anisotropy, and reverse its sign.", "The finest k-mesh has 2,904 points. The directions' energies are summed on it by tetrahedra, which have no smearing but converge more slowly with the k-mesh. The density, the spin and orbital moments and the elements' shares have a Gaussian smearing of 0.1 eV. The PAW data and the cutoff, of 528 eV, are the defaults of the DFT code.", "The remaining notes are on the crystal's structure and ground state.", "The magnetic order is undecided, since the lowest states are too close to rank with confidence."]}, "run_times": {"this_property": ["r²SCAN single point (20 atoms, 363 k-points, spin-polarised): 43 s on 8 vCPUs (Intel Xeon).", "NumPy and SciPy, dipolar sum over the spin density: 8 s on 8 vCPUs (Intel Xeon).", "r²SCAN single point with force-theorem magnetic anisotropy, continued from the converged state (20 atoms, 363 k-points, 2,904-point k-mesh for the non-self-consistent bands, spin-polarised): 10 min on 8 vCPUs (Intel Xeon).", "Together these used 87 vCPU-minutes."]}}